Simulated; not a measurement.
{"material": "amorphous C₇₄H₁₉B₇ at 2.886 g/cm³", "family": "covalent amorphous films", "design": {"base": "C", "second": "H", "second_percent": 19, "third": "B", "third_percent": 7, "fourth": null, "fourth_percent": 0, "packing": 97}, "nominal_atomic_percent": {"B": 7.0, "C": 74.0, "H": 19.0}, "method": "One cell of this glass, which learned potentials quenched from the melt and DFT then relaxed. One cell's values scatter about the glass's. Springs hindered gas molecules from forming while it was hot, and where there is Si they also hinder any O from bonding to C or H. The density is an input. So fast a quench leaves far more dangling bonds than a real film has, and the composition may really crystallise or unmix. VASP then calculated the cells in r²SCAN+rVV10 at one k-point, without spin. A cell counts as relaxed if no force is over 0.15 eV/Å. A learned potential proposes how the ions follow a strain or a field, and directions in which it slides are pinned. That can leave one cell's modulus a fifth too high. The moduli are Voigt's averages, an upper bound. Neighbours are counted within 0.4 Å of the sum of their covalent radii but not across four-membered rings, and their means are over the atoms other than hydrogen. The mean bond length averages each kind of bond's median, and leaves out bonds to hydrogen. The formation energy is from the elements' crystals and molecules, whose runs had their own cutoff and k-meshes, with no correction. The electrons' responses are plain r²SCAN's. The spectrum is of independent electrons on a finer mesh, with the empty bands raised by HSE06's shift. The index is at 633 nm, from ε∞ in a finite field, with that spectrum's dispersion. A defect's absorption can pull a cell's index below √ε∞.", "check_against_measurements": {"summary": "Against measurements on deposited films, at their measured densities, this method's mean error, and its root-mean-square error in a change, were: Young's modulus 15% high and 31% (9 cases, and 4 with no value); index 31% high and 76% (10 cases, and 7 with no value); dielectric constant κ 4% low and 23% (13 cases, and 1 with no value). Over amorphous materials of all sorts, they were 1% high and 2% for 50 bond lengths, and 1% high and 13% for 53 coordination numbers. The index did no better than predicting no change. No formation energy or thermal conductivity was compared.", "properties": {"Young's modulus": {"bar": "missed, with an error in a change of 31%, against a bar of 22% and 143% for predicting no change", "least_change_taken_as_resolved": "37%"}, "dielectric constant κ": {"bar": "missed, with an error in a change of 23%, against a bar of 15% and 40% for predicting no change", "least_change_taken_as_resolved": "27%"}, "mean bond length": {"bar": "missed, with an error in a change of 2.7% among films, against a bar of 2% and 22% for predicting no change", "least_change_taken_as_resolved": "4%"}, "mean coordination number": {"bar": "missed, with an error in a change of 13% (15% among films), against a bar of 10% and 69% for predicting no change", "least_change_taken_as_resolved": "17%"}}, "failed": {"refractive index": "an error in a change of 76%, against a bar of 3.5% and 18% for predicting no change"}}, "atoms_in_the_cell": {"B": 8, "C": 86, "H": 22}, "density_g_per_cm3": 2.886, "youngs_modulus_gpa": 598.34, "mean_coordination": 3.787, "mean_bond_length_angstrom": 1.538, "formation_energy_ev_per_atom": 0.447, "pressure_gpa": 18.537, "bulk_modulus_gpa": 334.823, "shear_modulus_gpa": 248.86, "hse06_gap_between_levels_at_gamma_ev": 0.345, "failures": ["It gave no response to a field. Its gap in r²SCAN is under 0.25 eV, which is too narrow for a finite field."], "structure_from_the_learned_potential": {"cubic_cell_side_angstrom": 8.693, "positions_angstrom": {"B": [[2.686, 1.082, 7.187], [4.241, 4.098, 0.155], [0.461, 8.473, 5.094], [4.838, 0.583, 0.995], [4.519, 6.023, 6.322], [7.377, 2.167, 1.515], [3.613, 3.435, 2.283], [8.67, 6.602, 2.212]], "C": [[6.927, 0.705, 2.103], [6.656, 4.708, 1.644], [2.122, 2.863, 1.836], [5.602, 0.343, 3.664], [0.944, 5.474, 2.409], [4.153, 5.69, 0.362], [5.491, 4.882, 3.876], [6.787, 7.865, 1.46], [5.759, 5.571, 2.491], [0.977, 3.534, 6.018], [6.133, 3.248, 1.403], [7.126, 4.198, 7.494], [2.701, 1.418, 5.648], [0.202, 2.186, 0.126], [7.347, 0.351, 8.256], [3.036, 2.034, 8.407], [3.552, 8.255, 1.444], [1.615, 1.626, 3.724], [5.408, 2.984, 0.0], [3.274, 7.757, 4.788], [2.842, 5.554, 3.761], [4.84, 0.772, 4.741], [7.714, 6.929, 3.402], [2.336, 3.709, 6.098], [3.403, 0.514, 4.634], [3.006, 0.728, 2.021], [1.023, 1.035, 0.705], [8.191, 8.311, 3.864], [7.323, 5.562, 0.51], [0.494, 3.541, 0.238], [8.335, 2.473, 2.836], [2.062, 7.114, 6.728], [6.217, 7.848, 6.677], [2.271, 7.552, 0.841], [5.196, 2.754, 2.58], [5.256, 1.725, 5.73], [2.581, 6.136, 0.344], [8.511, 6.864, 7.163], [5.497, 5.599, 5.189], [7.087, 0.618, 3.555], [5.429, 1.218, 2.362], [7.601, 1.92, 3.979], [4.384, 5.9, 1.89], [1.032, 2.52, 2.843], [1.962, 5.818, 7.651], [0.541, 5.826, 5.022], [8.515, 7.802, 8.437], [5.246, 3.528, 3.879], [5.343, 7.686, 7.91], [5.27, 7.641, 3.31], [2.09, 5.18, 1.452], [7.948, 7.021, 0.922], [8.326, 4.628, 8.412], [3.186, 2.861, 5.291], [6.905, 5.756, 5.588], [6.618, 1.78, 6.333], [1.816, 3.865, 0.774], [6.468, 5.628, 7.931], [7.047, 0.38, 6.804], [4.042, 7.287, 2.493], [2.765, 0.965, 3.354], [5.065, 6.201, 7.927], [1.883, 8.5, 7.421], [6.048, 8.402, 0.309], [7.693, 2.184, 5.321], [7.508, 4.494, 6.111], [3.305, 4.986, 2.44], [0.268, 4.788, 6.144], [7.848, 5.9, 4.435], [4.528, 1.729, 8.642], [1.248, 8.38, 0.025], [0.38, 2.374, 5.655], [4.71, 3.039, 5.219], [0.462, 5.519, 7.482], [2.864, 3.577, 8.353], [2.971, 7.028, 3.59], [7.086, 6.602, 6.808], [6.381, 6.983, 2.664], [1.398, 5.24, 3.867], [7.574, 1.814, 8.558], [1.236, 1.288, 5.114], [0.801, 7.127, 5.863], [3.416, 7.155, 6.05], [6.64, 2.751, 7.737], [2.336, 1.614, 1.067], [2.727, 4.56, 7.144]], "H": [[7.458, 4.467, 2.331], [1.71, 7.399, 1.76], [1.273, 4.173, 4.015], [4.381, 8.173, 7.866], [3.892, 7.954, 6.588], [0.489, 0.746, 1.607], [0.235, 8.658, 3.107], [2.019, 7.436, 3.247], [5.016, 3.781, 5.956], [1.076, 0.322, 6.87], [5.153, 7.068, 4.267], [3.415, 5.215, 4.609], [5.686, 7.808, 5.737], [4.596, 1.56, 6.563], [7.287, 3.724, 5.376], [0.228, 4.672, 2.221], [4.005, 3.468, 1.171], [7.99, 0.183, 6.243], [7.734, 4.931, 3.933], [3.792, 4.842, 6.915], [2.838, 3.035, 4.273], [4.909, 1.178, 7.81]]}}, "structure_relaxed_by_dft": {"cubic_cell_side_angstrom": 8.693, "positions_angstrom": {"B": [[2.672, 1.084, 7.183], [4.254, 4.109, 0.126], [0.523, 8.451, 5.054], [4.827, 0.566, 0.978], [4.523, 6.036, 6.324], [7.364, 2.141, 1.552], [3.598, 3.437, 2.275], [8.661, 6.572, 2.201]], "C": [[6.905, 0.686, 2.115], [6.668, 4.701, 1.646], [2.123, 2.875, 1.812], [5.611, 0.342, 3.669], [0.946, 5.455, 2.407], [4.15, 5.699, 0.367], [5.509, 4.867, 3.871], [6.781, 7.876, 1.474], [5.775, 5.574, 2.495], [0.964, 3.51, 6.073], [6.144, 3.235, 1.405], [7.127, 4.207, 7.511], [2.695, 1.413, 5.651], [0.191, 2.194, 0.159], [7.343, 0.34, 8.252], [3.043, 2.019, 8.397], [3.557, 8.244, 1.45], [1.64, 1.659, 3.7], [5.409, 2.972, 8.692], [3.23, 7.779, 4.774], [2.832, 5.552, 3.758], [4.853, 0.805, 4.758], [7.73, 6.927, 3.398], [2.331, 3.707, 6.139], [3.416, 0.53, 4.63], [3.019, 0.734, 2.021], [1.029, 1.035, 0.714], [8.221, 8.301, 3.852], [7.332, 5.564, 0.519], [0.493, 3.547, 0.234], [8.346, 2.425, 2.843], [2.075, 7.112, 6.725], [6.195, 7.856, 6.675], [2.269, 7.56, 0.843], [5.182, 2.755, 2.568], [5.265, 1.755, 5.746], [2.583, 6.143, 0.351], [8.512, 6.874, 7.157], [5.512, 5.562, 5.193], [7.098, 0.601, 3.578], [5.413, 1.202, 2.368], [7.596, 1.908, 3.985], [4.389, 5.892, 1.902], [1.045, 2.554, 2.833], [1.968, 5.833, 7.652], [0.541, 5.816, 5.026], [8.508, 7.81, 8.437], [5.243, 3.526, 3.865], [5.336, 7.674, 7.907], [5.265, 7.637, 3.349], [2.094, 5.176, 1.45], [7.942, 7.027, 0.934], [8.326, 4.642, 8.419], [3.172, 2.869, 5.306], [6.91, 5.77, 5.589], [6.623, 1.811, 6.353], [1.821, 3.867, 0.742], [6.469, 5.633, 7.942], [7.031, 0.382, 6.802], [4.031, 7.28, 2.516], [2.807, 1.009, 3.351], [5.064, 6.195, 7.931], [1.879, 8.498, 7.412], [6.043, 8.39, 0.308], [7.703, 2.178, 5.327], [7.492, 4.488, 6.111], [3.304, 4.978, 2.437], [0.261, 4.783, 6.155], [7.85, 5.898, 4.428], [4.538, 1.698, 8.632], [1.249, 8.385, 0.021], [0.391, 2.365, 5.649], [4.696, 3.056, 5.204], [0.459, 5.522, 7.484], [2.892, 3.569, 8.347], [2.944, 7.031, 3.573], [7.083, 6.608, 6.809], [6.379, 6.977, 2.683], [1.394, 5.232, 3.873], [7.575, 1.8, 8.562], [1.248, 1.276, 5.092], [0.807, 7.12, 5.865], [3.44, 7.161, 6.035], [6.639, 2.753, 7.742], [2.342, 1.622, 1.054], [2.745, 4.599, 7.146]], "H": [[7.475, 4.465, 2.33], [1.686, 7.408, 1.755], [1.286, 4.162, 4.022], [4.368, 8.161, 7.869], [3.905, 7.965, 6.571], [0.504, 0.725, 1.62], [0.267, 8.637, 3.088], [1.987, 7.414, 3.215], [5.02, 3.826, 5.925], [1.061, 0.313, 6.865], [5.138, 7.088, 4.317], [3.398, 5.213, 4.612], [5.661, 7.822, 5.729], [4.605, 1.597, 6.573], [7.226, 3.74, 5.372], [0.243, 4.643, 2.217], [4.011, 3.434, 1.147], [7.959, 0.183, 6.251], [7.725, 4.931, 3.929], [3.798, 4.862, 6.893], [2.8, 3.083, 4.301], [4.907, 1.16, 7.785]]}}, "run_times": ["melt and quenches on learned NEPs in LAMMPS, and an anneal on PET-MAD-S 1.6, 6 runs (115 to 116 atoms): 4,013 to 4,430 s each on 4 vCPUs (Intel Xeon).", "r²SCAN+rVV10 relaxation in VASP, 6 runs (115 to 116 atoms): 271 to 798 s each on 16 vCPUs (AMD EPYC, Intel Xeon).", "r²SCAN response to a field in VASP, with no result, 2 runs: 30 to 42 s each on 16 vCPUs (Intel Xeon).", "r²SCAN+rVV10 elastic constants in VASP, 6 runs (115 to 116 atoms): 377 to 815 s each on 16 vCPUs (AMD EPYC, Intel Xeon).", "HSE06 levels in VASP, 4 runs (115 to 116 atoms): 46 to 394 s each on 16 vCPUs (AMD EPYC, Intel Xeon).", "r²SCAN optical spectrum in VASP, 4 runs (115 to 116 atoms): 148 to 366 s each on 16 vCPUs (AMD EPYC, Intel Xeon).", "r²SCAN response to a field in VASP, 2 runs (115 to 116 atoms): 320 to 1,277 s each on 16 vCPUs (AMD EPYC, Intel Xeon).", "r²SCAN+rVV10 force constants in VASP, with no result: 407 s on 16 vCPUs (AMD EPYC).", "r²SCAN+rVV10 force constants in VASP (116 atoms): 385 s on 16 vCPUs (Intel Xeon)."]}